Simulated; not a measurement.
{"formula": "CsGaH4", "space_group": "Pnma", "property": "lattice thermal conductivity", "of": {"temperature_K": 300}, "method": {"name": "the phonons' Boltzmann equation with three-phonon, four-phonon and isotope scattering, and wave-like tunnelling between branches, on forces from r²SCAN", "program": "The DFT code, phono3py 4.13 and FourPhonon 1.3, with our own scripts for the force constants", "known_error": "In our tests near 300 K, some in PBEsol, crystals that were too anharmonic for this method or had imaginary modes came out at 0.3 to 4 times the measured value."}, "notes": ["The crystal is taken as perfectly ordered, and any mixing of its elements on one kind of site, as in a solid solution, would usually lower the conductivity, and greatly if their masses differ widely.", "Wavevectors q are in the reciprocal axes of the conventional cell.", "The remaining notes are on the crystal's structure and ground state.", "The gap in r²SCAN is typically 20 to 30% too narrow, by our tests."], "caution": "Some of these results are doubtful; see the notes after them.", "values": {"conductivity_W_per_m_K": null}, "structure": {"cell": {"a": 9.974, "b": 5.839, "c": 7.95}, "sites": [["Cs", "4c", 0.1966, 0.25, 0.1517], ["Ga", "4c", 0.0405, 0.25, 0.704], ["H", "4c", 0.1323, 0.25, 0.5416], ["H", "4c", 0.3853, 0.25, 0.8385], ["H", "8d", 0.0735, 0.0298, 0.815]], "relaxed_in": "r²SCAN", "starting_structure": "a calculated one from the Open Quantum Materials Database"}, "ground_state": {"method": "r²SCAN", "program": "dft", "energy_above_hull_meV_per_atom": 0, "magnetic_order": "none"}, "notes_on_the_results": {"notes": ["The conductivity isn't settled, since at 300 K the calculated widths of its phonons are on average 35.8% of their frequencies, counting none as over 100%, and we trust this perturbation theory only up to 8%. Without four-phonon scattering, whose calculated rates are unsure once they are so high, the mean width would be 8.2%. The fitted force constants give no imaginary phonon.", "The solution itself came to 0.90 W/(m K), as a mean over directions. That and the figures below may be far off, and count as no values. In our tests, crystals that were too anharmonic mostly came out at 0.4 to 0.9 times their measured conductivities, but CuI at 4 times. The force constants were fitted to the forces in 58 randomly displaced supercells, with Born charges found by perturbation theory with r²SCAN.", "By direction, the solution came to 1.04 W/(m K) along a, 0.81 along b and 0.85 along c.", "The heat capacity is 1.23 MJ/(m³ K). In displacements as large as classical thermal motion's, the cubic forces are 24% of the harmonic ones. The strongest bonds set that figure, which says little of a loosely held atom. Over all the modes, most of which carry little heat, the phonons' widths are on average 35.8% of their frequencies, and would be 8.2% without four-phonon scattering. Four-phonon collisions make 49% of the scattering of those that carry the heat.", "Half of the heat is carried by phonons below 27 cm⁻¹, and nine tenths below 54, in a spectrum that reaches 1857 and whose widest gap runs from 834 to 1760. Half is carried by free paths of over 2.4 nm, in modes that hold 2.6% of the heat capacity. Half is carried by phonons that are faster than 1.1 km/s, and half by those that live longer than 2.1 ps. These medians follow whichever modes still carry the heat, so more scattering can raise them.", "By frequency, in steps of 10 cm⁻¹ from zero, the shares of the heat are 10, 22, 23, 19, 10, 7, 1 and 2%, with 5% above 80. By branch, counted from the lowest at each wavevector, the first 6 carry 32, 18, 7, 7, 5 and 3%, and the other 66 together 27%.", "These are the 8 modes with the largest shares of the heat on this mesh of 225 wavevectors, each with its number of equivalent wavevectors, its frequency, speed and lifetime, and their joint share: branch 1 at q = (0, 1/9, 0), ×2, 7 cm⁻¹, 1.1 km/s, 47 ps, 4.4%; branch 1 at q = (0, 0, 1/5), ×2, 9 cm⁻¹, 1.1 km/s, 30 ps, 3.9%; branch 1 at q = (1/5, 2/9, 1/5), ×8, 21 cm⁻¹, 1.3 km/s, 4.6 ps, 2.0%; branch 1 at q = (1/5, 1/9, 1/5), ×8, 14 cm⁻¹, 1.1 km/s, 5.8 ps, 2.0%; branch 3 at q = (1/5, 0, 0), ×2, 15 cm⁻¹, 2.1 km/s, 4.4 ps, 1.7%; branch 1 at q = (1/5, 1/9, 0), ×4, 10 cm⁻¹, 1.1 km/s, 8.1 ps, 1.6%; branch 1 at q = (1/5, 0, 1/5), ×4, 14 cm⁻¹, 1.3 km/s, 5.0 ps, 1.5%; branch 2 at q = (0, 0, 1/5), ×2, 10 cm⁻¹, 1.1 km/s, 10 ps, 1.4%. The modes nearest Γ also stand for the longer waves that the mesh misses, so their shares, and those of the lowest frequencies, depend on the mesh. The four-phonon rates are sampled at random, so the lifetime and share of a mode that is scattered mostly that way can be far off.", "It would be 26% higher without four-phonon scattering, the same with one isotope of each element, and the same by relaxation times, which treat every collision as resisting the flow. Tunnelling between modes gives 83% of it, or 0.74 W/(m K), which is left out of the shares of the heat above. In grains of 100 nm, whose walls scatter every phonon, it is 0.89 W/(m K), or 99% as much. That includes 0.74 W/(m K) of tunnelling, which was calculated again with the walls' scattering added to the modes' widths. Of the heat in those grains, tunnelling aside, half is carried below 28 cm⁻¹ and nine tenths below 55, and the lowest three branches carry 55%. With tunnelling, the conductivity within such a grain is 1.04 W/(m K) along a, 0.79 along b and 0.84 along c. Tunnelling isn't calculated again for the mean values without four-phonon scattering and with one isotope of each element, but is held at 0.74 W/(m K).", "By the fitted force constants, the lowest optical mode at Γ is 17 cm⁻¹, with 55% of its kinetic energy on Cs and 40% on Ga; and the lowest mode of the waves that double the cell, at q = (0, 0, 1/2), is 19 cm⁻¹, moving the atoms mostly along a, with 59% of its kinetic energy on Cs and 39% on Ga. Under 40 cm⁻¹ the fit can be off by tens of cm⁻¹, and can hide a weak instability. A mode can be low because its atoms are heavy, so these shares needn't show which atom is held most loosely.", "At 300 K its phonons are strongly damped. Heat then also shifts their frequencies, which is left out, and can change the value by a third or more. The widths and the four-phonon share may be too high, and the conductivity too low, since the crystal has stiff bonds, with phonons up to 1857 cm⁻¹, and where such bonds swing, as in a molecular ion, this method can overstate four-phonon scattering. Hydrogen's zero-point motion is large, and its effect on the force constants is left out. In our test, r²SCAN gave LiH 1.5 times its measured conductivity, and NaH 3 times a pressed pellet's.", "In its harmonic spectrum, by frozen waves, a mode at Γ or on the zone's boundary is too soft, beside the calculation's noise, to be sure of its frequency or that it's real."]}, "run_times": {"this_property": ["Drawing of randomly displaced supercells: 2 s on 4 vCPUs (Intel Xeon).", "r²SCAN single point, 62 runs: from 7 s (72 atoms, 2×2×2 k-mesh) to 26 s (120 atoms, 9 k-points) on 16 vCPUs (AMD EPYC), summing to 14 min.", "r²SCAN DFPT permittivity and Born charges with their ground state (24 atoms, 24 k-points, further k-points of its own for the field's response): 14 s on 16 vCPUs (AMD EPYC).", "phono3py and FourPhonon, phonon Boltzmann transport with three-phonon scattering and randomly sampled four-phonon processes, after a fit of force constants to given forces (24 atoms, 225 three-phonon q-points): 5.4 min on 16 vCPUs (AMD EPYC).", "Together these used 5.3 vCPU-hours."]}}